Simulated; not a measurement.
{"formula": "CuSeF", "space_group": "Pmn2_1", "property": "orbital make-up of the electronic states", "method": {"name": "r²SCAN, with Löwdin's projections of the states", "program": "our DFT code", "known_error": "In our tests on 61 crystals, our DFT code and VASP agreed within 0.05 eV on a centre and 1 point on a share nine times in ten, but another choice of orbitals often changes a share by 10 to 60% of itself, and typically moves a centre by 0.1 eV, or by 0.3 for an early metal's d and 0.7 for a metal's p."}, "notes": ["Our DFT code projects the states on free atoms' orbitals, made orthogonal by Löwdin's method, and our own script averages over energy, so counts and shares are approximate.", "A shell's centre is the mean energy of the middle 80% of its filled states, over all its element's atoms, and its marks are the means around their 10% and 90% points. Its count includes its share of the bonds, so a formally empty shell has one too.", "What a shell has below the lowest energy that is counted, as in the 2s bands of N, O and F, is left out, so its count can be short.", "Energies are from the Fermi level, and states are counted down to −12 eV. A shell may have gaps between its marks, so its centre is a mean and needn't be a level. Weight in a distant band can pull a mark far out, and the centre too.", "Densities of states are of both spins, and are converged to about 5%, except beside narrow peaks and in dips. Those at the Fermi level are averaged over about 0.1 eV, so beside a steep edge they take in its tail.", "The rest of the states lies in shells that aren't named, such as most elements' outer s, or in no orbital, as between the atoms. Most metals' empty p shells aren't projected on, so their neighbours' counts and shares take in part of that weight.", "These states are calculated without spin–orbit coupling, which would split Se 4p."], "structure": {"cell": {"a": 3.547, "b": 5.87, "c": 4.356}, "sites": [["Cu", "2a", 0, 0.1928, 0], ["Se", "2a", 0, 0.5457, 0.2494], ["F", "2a", 0, 0.9585, 0.6832]], "relaxed_in": "r²SCAN", "starting_structure": "a calculated one from the Open Quantum Materials Database"}, "values": {"filled_shells": {"Cu 3d": {"electrons_per_atom": 9.5, "centre_eV": -2.08, "lower_mark_eV": -4.4, "upper_mark_eV": -1.0}, "Se 4p": {"electrons_per_atom": 4.1, "centre_eV": -3.67, "lower_mark_eV": -6.5, "upper_mark_eV": -0.7}, "F 2p": {"electrons_per_atom": 5.7, "centre_eV": -5.14, "lower_mark_eV": -6.5, "upper_mark_eV": -2.5}}, "states_at_the_fermi_level_per_eV_per_atom": 0.3, "mean_states_per_eV_per_atom_in_ranges_from_the_fermi_level": {"−1.5 to 0 eV": 0.67, "−0.3 to 0 eV": 0.34, "0 to 0.3 eV": 0.38, "0 to 1.5 eV": 0.26}, "shares_at_the_fermi_level_percent": {"Se 4p": 51, "Cu 3d": 37, "F 2p": 7, "the rest": 5}, "states_at_the_fermi_level_per_eV_per_atom_of_its_element": {"Cu 3d": 0.33, "Se 4p": 0.45, "F 2p": 0.061}}, "ground_state": {"method": "r²SCAN", "program": "our DFT code", "energy_above_hull_meV_per_atom": 145, "magnetic_order": "none"}, "notes_on_the_results": {"notes": ["Within 1.5 eV of the Fermi level the density of states, per eV and atom and averaged over about 0.1 eV, is highest (1.22) at the lower end of that range. Within 1.5 eV of the Fermi level it is lowest (0.21) at +1.15 eV.", "The remaining notes are on the crystal's structure and ground state.", "Another structure of this formula, one from Alexandria in space group C2/m, lies 66 meV per atom below the crystal."]}, "run_times": {"this_property": ["Our DFT code, r²SCAN single point with density of states (6 atoms, 480 k-points, 3,135-point k-mesh for the density of states): 22 s on 16 vCPUs (AMD EPYC)."]}}